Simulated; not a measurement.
{"formula": "Tl2PbS3", "space_group": "Immm", "property": "relaxed structure and formation energy", "method": {"name": "r²SCAN+rVV10", "program": "dft"}, "notes": ["A learned potential took the relaxation's first steps, and DFT finished it. No distortion of lower symmetry was looked for, except any that an order of spins or orbitals brings, so the crystal may be unstable against one.", "The values with spin–orbit coupling rest on a further run, with no atom moved. All the others leave it out. In our tests on four compounds of Pb, formation energies lay 0.12 eV per atom below measured enthalpies on average without the coupling, and 0.03 below with it.", "The hull is built from a list of measured and predicted phases of these elements, in the same method. Most of those were relaxed by a learned potential and then loosely by DFT, which in a few left the potential's cell as it was.", "Without spin–orbit coupling, which lowers free atoms of Tl, Pb, Bi and Po, the cohesive energy is too high.", "The states at the Fermi level are averaged over about 0.1 eV.", "A label such as S1 counts that element's sites, in the structure's order.", "The formation energy is relative to hcp Tl, fcc Pb and orthorhombic S₈."], "structure": {"cell": {"a": 4.171, "b": 5.726, "c": 12.44}, "sites": [["Tl", "4i", 0, 0, 0.3348], ["Pb", "2a", 0, 0, 0], ["S", "2d", 0.5, 0, 0.5], ["S", "4j", 0.5, 0, 0.1662]], "relaxed_in": "r²SCAN+rVV10", "before_relaxation": {"source": "a calculated one from the Alexandria database", "space_group": "Immm", "cell": {"a": 4.279, "b": 5.699, "c": 12.766}, "sites": [["Tl", "4i", 0, 0, 0.336], ["Pb", "2a", 0, 0, 0], ["S", "2d", 0.5, 0, 0.5], ["S", "4j", 0.5, 0, 0.164]]}}, "values": {"formation_energy_eV_per_atom": -0.405, "energy_above_hull_meV_per_atom": 38, "cohesive_energy_eV_per_atom": 3.25, "band_gap_eV": 0.0, "states_at_fermi_level_per_eV_per_atom": 0.38, "unenhanced_sommerfeld_coefficient_mJ_per_K2_per_mol_of_atoms": 0.89, "density_g_per_cm3": 7.96, "volume_Å3_per_atom": 24.76, "magnetic_order": "none", "formation_energy_with_spin_orbit_eV_per_atom": -0.332, "band_gap_with_spin_orbit_eV": 0.0, "states_at_fermi_level_with_spin_orbit_per_eV_per_atom": 0.39, "dimensions_of_bonding": 3, "is_polar": false, "nearest_neighbours_Å": {"Pb–S": 2.86, "Tl–S": 2.86}, "neighbours": {"Tl": "6 S (2 at 2.86, 2 at 2.93 and 2 at 2.96 Å) [TlS₆ octahedron]", "Pb": "6 S (2 at 2.86 and 4 at 2.94 Å) [PbS₆ octahedron]", "S1": "2 Pb at 2.86 Å and 4 Tl at 2.93 Å", "S2": "4 Tl (2 at 2.86 and 2 at 2.96 Å) and 2 Pb at 2.94 Å"}, "lowest_mixture_of_other_formulas": [{"formula": "TlS", "space_group": "I4/mcm", "share_of_atoms": 0.667, "formation_energy_eV_per_atom": -0.329, "structure_is_from": "the Materials Project"}, {"formula": "PbS", "space_group": "Fm-3m", "share_of_atoms": 0.333, "formation_energy_eV_per_atom": -0.671, "structure_is_from": "the Materials Project"}], "energy_above_that_mixture_meV_per_atom": 38}, "notes_on_the_results": {"notes": ["Through its 6 S, Tl shares edges with 7 Tl and 5 Pb, and corners with 4 Tl (Tl–S–Tl 179 to 180°) and 2 Pb. Through its 6 S, Pb shares edges with 10 Tl and 2 Pb, and corners with 4 Tl and 2 Pb (Pb–S–Pb 180°).", "Another structure of this formula, one built by analogy in space group C2/m, lies 99 meV per atom above the crystal.", "No moments survive from a start with parallel spins."], "on_the_method": {"known_error": "On compounds with a large volume per atom in our tests, it missed measured formation enthalpies by 0.06 eV per atom and volumes by 1.7% on average. Its competing phases and elements may have used any of our builds. Put on one zero, their energies agreed within 0.13 meV per atom in nine of ten, but about one magnetic run in fifty ended in another state."}}, "run_times": {"relaxation_and_ground_state": ["The learned potential PET-MAD, first guess at the structure, which DFT may not use (6 atoms): 8 s on 4 vCPUs (AMD EPYC).", "r²SCAN+rVV10 single point, 3 runs (6 atoms): from 7 s (240 k-points, light settings) to 13 s (64 k-points, spin-polarised) on 4 vCPUs (Intel Xeon), summing to 30 s.", "r²SCAN+rVV10 relaxation, 2 runs (6 atoms): 10 s (243 k-points, 7 steps) and 13 s (576 k-points, 5 steps) on 16 vCPUs (Intel Xeon).", "r²SCAN+rVV10 single point with band energies (6 atoms, 320 k-points, bands at 249 k-points): 12 s on 16 vCPUs (Intel Xeon).", "r²SCAN+rVV10 single point with density of states (6 atoms, 135 k-points, 1,080-point k-mesh for the density of states): 6 s on 16 vCPUs (Intel Xeon).", "r²SCAN+rVV10+SOC single point with density of states (6 atoms, 135 k-points, 1,080-point k-mesh for the density of states): 25 s on 16 vCPUs (Intel Xeon).", "Together these used 20 vCPU-minutes."]}}